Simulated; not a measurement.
{"formula": "TlRe6Se8Cl3", "space_group": "P-1", "property": "refractive index and optical absorption", "method": {"name": "r²SCAN by independent particles, moved to HSE06's gap, without excitons, local fields, phonons or spin–orbit coupling", "program": "dft", "known_error": "In our tests on 54 crystals with direct gaps over 1.2 eV, it missed the refractive index measured below the gap by 3% on average, while Abbe numbers were about a quarter too high, and absorption near the edge was often only half the measured."}, "notes": ["If p, d or f levels of Tl and Re form a band edge, spin–orbit coupling mixes them, which can brighten a weak or forbidden transition, though not one that parity forbids, and can shrink the spread between polarisations.", "The onsets share the error of HSE06's gap. We have no test on such crystals, and in our tests on other compounds of early transition metals HSE06 was usually wider than the measured gap, mostly an edge of absorption, by 0.4 to 1.0 eV.", "In our tests on five halides of Tl or Pb, HSE06's gap with the coupling was 0.4 to 1.0 eV narrower than the measured one.", "Coordinates of k are in the reciprocal axes of the conventional cell.", "The remaining notes are on the crystal's structure and ground state.", "The gap in r²SCAN is typically 20 to 30% too narrow, by our tests."], "caution": "Some of these results are doubtful; see the notes after them.", "values": {"refractive_index_at_long_wavelengths": 3.01, "electronic_permittivity": 9.05, "refractive_index_at_589_nm": 3.49, "refractive_index_at_589_nm_by_polarisation": {"at 14° from b": 3.38, "at 19° from a": 3.49, "nearly perpendicular to the ab plane": 3.59}, "birefringence_at_long_wavelengths": 0.102, "birefringence_at_589_nm": 0.21, "abbe_number": null, "onset_of_direct_absorption_at_1_per_μm_eV": 2.22, "onset_above_band_gap_eV": 0.04, "onset_of_direct_absorption_at_10_per_μm_eV": 2.46, "direct_absorption_at_589_nm_per_μm": 0, "efficiency_of_an_ideal_solar_cell_0.5_μm_thick_by_direct_absorption_percent": 17.6}, "structure": {"cell": {"a": 9.093, "b": 9.108, "c": 11.182, "alpha": 90.56, "beta": 109.67, "gamma": 94.63}, "sites": [["Tl", "2i", 0.0461, 0.3579, 0.1427], ["Re", "2i", 0.1406, 0.0506, 0.6503], ["Re", "2i", 0.3004, 0.2581, 0.815], ["Re", "2i", 0.3026, 0.2617, 0.5817], ["Re", "2i", 0.3907, 0.992, 0.8366], ["Re", "2i", 0.3926, 0.9916, 0.6035], ["Re", "2i", 0.4426, 0.8006, 0.2318], ["Se", "2i", 0.0626, 0.3111, 0.6329], ["Se", "2i", 0.1437, 0.0474, 0.8765], ["Se", "2i", 0.1559, 0.0557, 0.4207], ["Se", "2i", 0.2316, 0.7943, 0.6747], ["Se", "2i", 0.3693, 0.0635, 0.2139], ["Se", "2i", 0.4462, 0.7872, 0.4585], ["Se", "2i", 0.4486, 0.7879, 0.0078], ["Se", "2i", 0.463, 0.455, 0.7457], ["Cl", "2i", 0.17, 0.7029, 0.1569], ["Cl", "2i", 0.2372, 0.4327, 0.9519], ["Cl", "2i", 0.2478, 0.4404, 0.4202]], "relaxed_in": "r²SCAN", "starting_structure": "a calculated one from the Materials Project"}, "ground_state": {"method": "r²SCAN", "program": "dft", "energy_above_hull_meV_per_atom": 0, "magnetic_order": "none"}, "notes_on_the_results": {"notes": ["Every transition is moved up by 0.49 eV, which makes the least direct gap 2.22 eV, as in HSE06. The band gap in HSE06 is 2.18 eV, and without phonons nothing is absorbed between the two.", "The transition across r²SCAN's least direct gap, at a point near k = (−0.29, 0.25, 0.08), is weak: its Kane energy 2|p|²/m is 0.15 eV, as a mean over polarisations. The first transition at that point whose mean Kane energy is 1 eV or more lies 1.26 eV higher.", "Some polarisation reaches 1 per μm at 2.22 eV, and at 2.35 eV all of them do, a spread of 0.14 eV. The first polarisation lies at 4° from a and the last at 19° from b, 76° apart.", "Up to 9 eV, the mean ε₂, smoothed by 0.1 eV, has a peak of 12 at 3.8 eV.", "The mean index rises by 0.4613 from 656 to 486 nm, for an Abbe number of 5.4, which doesn't count, since the crystal absorbs at or near those wavelengths.", "Sunlight (AM1.5G) offers 11.0 mA/cm² above the band gap of 2.18 eV, of which a film 500 nm thick on a mirror, with no reflection at its front, absorbs 10.2. With only the radiative loss of a perfect absorber with that gap, a film's efficiency would be 17.6%.", "Spin–orbit coupling, which is left out, narrows the least direct gap by 0.13 eV, and may move the onsets by as much. The absorption at 589 nm could then be much stronger."]}, "run_times": {"this_property": ["HSE06 single point with band energies (36 atoms, 8 k-points, bands at 8 k-points): 2.5 min on 32 vCPUs (Intel Xeon).", "r²SCAN single point with independent-particle optics (36 atoms, 3×3×3 k-mesh, 471 bands, k·p interpolation between the k-points): 3.0 min on 16 vCPUs (Intel Xeon).", "r²SCAN single point with independent-particle optics (36 atoms, 3×3×3 k-mesh, 1 k-point for the optics, 121 empty bands): 53 s on 16 vCPUs (AMD EPYC).", "Together these used 2.4 vCPU-hours."]}}